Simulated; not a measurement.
{"formula": "SrGa3Cr9O19", "space_group": "P6_3/mmc", "property": "magnetic ground state among collinear orders", "method": {"name": "r²SCAN+U (U = 1 eV on Cr)", "program": "dft", "known_error": "On oxides and halides with a U in our tests, it told rightly whether a magnet has a net moment or is an antiferromagnet in 158 of 184, missed measured ordered moments by 0.3 μB on average, and gave an order to 10 of 11 that really have none. Its competing phases and elements may have used any of our builds. Put on one zero, their energies agreed within 0.13 meV per atom in nine of ten, but about one magnetic run in fifty ended in another state."}, "notes": ["The moments are spins alone, and a site's is that within a sphere whose radius is about 0.4 of its atom's shortest bond.", "A label such as Cr1 counts that element's sites, in the structure's order.", "In our tests on oxides, the gap in r²SCAN with a U missed measured ones by 0.5 eV on average, and was about as often too wide as too narrow."], "caution": "Some of these results are doubtful; see the notes after them.", "values": {"magnetic_order": "antiferromagnetic", "kind_of_order_is_decided_in_this_method": true, "net_moment_μB_per_formula_unit": 0.0, "site_moments_μB": {"Cr1": [2.42, -2.42], "Cr2": [2.4, -2.4], "Cr3": [2.34, -2.34]}, "list_of_orders": [{"order": "the ground state's order (spins opposed in all of the Cr2–Cr2 pairs at 2.67 Å, 2/3 of the Cr3–Cr3 pairs at 2.89 Å, 2/3 at 2.93 Å, 1/3 of the Cr2–Cr3 pairs at 3.47 Å, 1/3 of the Cr3–Cr3 pairs at 5.04 Å and all at 6.45 Å)", "energy_meV_per_magnetic_atom": -25}, {"order": "spins opposed in all of the Cr2–Cr2 pairs at 2.67 Å, 2/3 of the Cr3–Cr3 pairs at 2.89 Å, 2/3 at 2.93 Å, 1/3 of the Cr2–Cr3 pairs at 3.47 Å, 2/3 of the Cr3–Cr3 pairs at 5.04 Å and all at 6.45 Å", "energy_meV_per_magnetic_atom": -24}, {"order": "spins opposed in all of the Cr2–Cr2 pairs at 2.67 Å, 2/3 of the Cr3–Cr3 pairs at 2.89 Å, 2/3 at 2.93 Å, 2/3 of the Cr2–Cr3 pairs at 3.47 Å, 2/3 of the Cr3–Cr3 pairs at 5.04 Å and 2/3 at 6.45 Å", "energy_meV_per_magnetic_atom": -22}, {"order": "parallel spins", "energy_meV_per_magnetic_atom": 0}]}, "structure": {"cell": {"a": 5.807, "c": 22.65}, "sites": [["Sr", "2c", "1/3", "2/3", 0.25], ["Ga", "2b", 0, 0, 0.25], ["Ga", "4f", "1/3", "2/3", 0.5277], ["Cr", "2a", 0, 0, 0], ["Cr", "4f", "1/3", "2/3", 0.6922], ["Cr", "12k", 0.1681, 0.3362, 0.1078], ["O", "4e", 0, 0, 0.1524], ["O", "4f", "1/3", "2/3", 0.0553], ["O", "6h", 0.8182, 0.6364, 0.25], ["O", "12k", 0.1571, 0.3142, 0.5527], ["O", "12k", 0.4937, 0.9874, 0.1513]], "relaxed_in": "r²SCAN+U (U = 1 eV on Cr)", "starting_structure": "a calculated one from the Materials Project"}, "ground_state": {"method": "r²SCAN+U", "program": "dft", "energy_above_hull_meV_per_atom": 0}, "notes_on_the_results": {"notes": ["By their coarse meshes of k-points, the list's energies can be several meV off.", "The crystal's relaxation began in space group P6_3mc with 64 atoms in the primitive cell, and ended within 0.03 Å of the higher symmetry of space group P6_3/mmc.", "Spins are opposed in all of the Cr2–Cr2 pairs at 2.62 Å and in 2/3 of the Cr3–Cr3 pairs at 2.88 Å.", "This is the lowest state found from 89 collinear starts. The list's distances and energies, per Cr, are from rougher runs with fewer k-points, on the structure relaxed from parallel spins. With the two compared states relaxed and with the full k-points, this state lies 29 meV per Cr below parallel spins. The list leaves out further states, from −22 up.", "In its magnetic order, a distortion shifts atoms by up to 0.02 Å, which is averaged out in the structure that is given."]}}